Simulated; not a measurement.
{"step": "TiCl* → Ti* + Cl*", "covered_by": "Al(CH3)*, 8 in the cell, or 5.7 a nm²", "face": "Al₃Ti(110)", "about": "Part of a network of reactions for the thermal atomic layer deposition of Al3Ti on itself. The slab was cut from the crystal at rev-vdW-DF2's lattice (a = 3.833, c = 8.610 Å), and is 8.1 Å thick, with its lowest 57% of atoms held and Al outermost. In rev-vdW-DF2 it had the lowest surface energy of 23 endings of 9 low-index faces that aren't polar, each in its smallest cell, at chemical potentials midway between those of the film's equilibria with its two neighbouring solids. In rev-vdW-DF2's tests of this slab with Cl, CO and an adatom, a finer k-mesh than the energies' moved an energy of adsorption by up to 0.03 eV (1.9%), a wider cell (where the site was the same) by 0.007 eV (0.5%), and more held layers by 0.07 eV (4.5%), where the percentages are of those energies' mean size.", "method": "Plane-wave PAW DFT in our DFT code. rev-vdW-DF2 made the structures and vibrations, from starts that learned potentials proposed, and r²SCAN+rVV10, optB88-vdW and RPBE are single points on those structures. optB88-vdW is close kin to rev-vdW-DF2, so their agreement shows little. RPBE has no dispersion, so it binds large fragments too weakly, to the slab and to each other. A star marks what is adsorbed. Energies are electronic, with no zero-point energy unless they say so. PET-MAD ran with D3 dispersion. The slab is Al66Ti18, with its lowest 48 atoms held, in a cell of 1.40 nm² by 25 Å, with a dipole correction. Its k-mesh is 2×2 shifted for structures and 3×3 shifted for energies, which are extrapolated from a Gaussian smearing of 0.2 eV. Each energy had a search for lower electronic states. rev-vdW-DF2's also tested for a magnet, and the other methods have spin only where it found one. In a bond or a structure the slab's atoms are marked (s) and the layer's (l), and z is from the slab's highest atom under the layer alone. Atoms count as bonded within 1.22 times the sum of their covalent radii plus 0.1 Å, and hollows of different stacking aren't told apart. Wavenumbers are with the slab held still, so by the reduced mass the stretch of a bond to one of its atoms is too low, by up to about half where that atom is much the lighter. The layer is held still too, so the stretch of a heavy atom's bond to one of its light atoms can be several times too low. The layer's copies are spectators, and whatever the equation names is added to them. Every structure has that same count, which stay whole on the slab but are arranged anew, and its energy is taken against the layer alone, as its own search arranged it, which needn't be the lowest way. What is added can squeeze the spectators into the rest of a small cell, which can cost more than on a wide face at this coverage. Only a metal atom that is added, bare or in a complex, may bond to spectators, and not if one of its ligands is their like. Any other bond to one counts as another species, and so as another step. Whether such a layer would form, or last at a process's temperature, isn't tested here. Each reactant and product is at its lowest found, in a cell of its own with the whole layer.", "the_layer_alone_in_rev-vdW-DF2": {"copies_by_their_bonds": {"Al to 5 Al": 3, "Al to 4 Al and 1 Ti": 2, "Al to 2 Al": 2, "Al to 3 Al and 1 Ti": 1}, "contacts_of_bonding_length_between_copies": {"Al–Al": 6}}, "search": "The learned potential PET-MAD began 18 scans and 40 guesses with the bonds half made, tried tops in 64 further arrangements of the spectators, and refined the lowest. DFT tried 2 of its lowest paths, and a lower one may exist. Moves between sites, of the spectators too, are taken to be faster than the step.", "known_errors": ["Against 15 barriers of small molecules on Ru, Rh, Ir and NiAl, derived from measurements (three are those of functionals that match molecular beams, one of them RPBE), the mean absolute error was 0.41 eV (46% of the mean size) in rev-vdW-DF2, 0.50 (55%) in r²SCAN+rVV10, 0.35 (39%) in optB88-vdW and 0.16 (18%) in RPBE. On average rev-vdW-DF2 put the 7 from the gas 0.56 eV (77%) too low, the 5 splittings on the surface 0.29 eV (31%) too low and the 3 recombinations 0.28 eV (22%) too high. In rev-vdW-DF2, 29 differences between them of over 0.2 eV (0.87 on average) were 58% off, and 86% had the right sign. So rev-vdW-DF2 missed our pass mark (0.2 eV and 25%, with differences under 50% off and 85% right in sign). RPBE met it. Trends between faces are barely tested. No measured case had a halogen, a precursor or a large ligand, or was on Mo or a silicide.", "In all 26 whole reactions that were checked against tabulated enthalpies (of metal halides, carbonyls and RuO₄), all four methods put the way from the gaseous precursor to the film too far uphill, by a mean 1.6 to 1.9 eV a molecule (47% to 57% of the mean size). Their spread doesn't show this error, and how it's shared among the steps is unknown.", "That check is of clean faces. Among spectators only two values were checked, water's binding among O on Ru and CO's barrier to burning among O on Rh (with 0.44 of a layer, against the measured 0.5), and the mean absolute error was 0.18 eV (20% of the mean size) in rev-vdW-DF2, 0.33 (37%) in r²SCAN+rVV10, 0.18 (21%) in optB88-vdW and 0.27 (30%) in RPBE. These are too few for a pass.", "A lower arrangement may exist. A fragment that is no step's reactant has seldom had such a start.", "Of 161 random states and tops on covered faces, a search twice as long from another seed found one lower by over 0.1 eV for 29 (18%), by 1.12 eV at most, and only a higher one for 25. It found one for 1 of the 2 that had none.", "In 14 random cases with no spin in the narrower cells, VASP's r²SCAN+rVV10 gave the saddles' heights over their two ends within 0.008 eV of this program's on average (1.0% of their mean size), and 0.04 eV at worst."], "outcome": "On the lowest proposed path DFT found no saddle, and its products relaxed straight back to the reactants. The path may rise further, so the barrier is a lower bound for it. The top is no stationary point: DFT relaxed it with its reacting coordinates held where PET-MAD's path was highest, and with springs on any other bond within the adsorbate that was about to part.", "top_above_the_reactants_eV": {"covered": {"rev-vdW-DF2": 1.0, "r²SCAN+rVV10": 1.04, "optB88-vdW": 1.01, "RPBE": 0.86, "range": "0.18 eV, 18% of their mean size (0.04 eV without RPBE)"}, "clean": {"rev-vdW-DF2": 0.99, "r²SCAN+rVV10": 1.12, "optB88-vdW": 0.97, "RPBE": 1.11}}, "top_above_the_products_eV": {"covered": {"rev-vdW-DF2": 0.61, "r²SCAN+rVV10": 0.67, "optB88-vdW": 0.6, "RPBE": 0.61, "range": "0.07 eV, 11% of their mean size (0.07 eV without RPBE)"}, "clean": {"rev-vdW-DF2": 0.07, "r²SCAN+rVV10": 0.1, "optB88-vdW": 0.05, "RPBE": 0.04}}, "reaction_energy_eV": {"covered": {"rev-vdW-DF2": 0.39, "r²SCAN+rVV10": 0.37, "optB88-vdW": 0.41, "RPBE": 0.25, "range": "0.16 eV, 45% of their mean size (0.04 eV without RPBE)", "signs": "agree"}, "clean": {"rev-vdW-DF2": 0.92, "r²SCAN+rVV10": 1.03, "optB88-vdW": 0.92, "RPBE": 1.07}}, "rates": {"about": "By transition-state theory, at kT/h over the highest in free energy of the top and the two sides, with no tunnelling, diffusion or count of equivalent paths. Where two fragments meet, a constant is per site, and is to be multiplied by both coverages. The adsorbate's atoms vibrate harmonically on a rigid slab, with imaginary modes and those under 50 cm⁻¹ raised to that, which understates the entropy of what is loosely bound. They leave out the layer's own vibrations and the entropy of its arrangements.", "°C": [200, 300, 400], "forward": {"rev-vdW-DF2_zero_point_change_to_the_top_eV": -0.01, "rev-vdW-DF2_prefactor_over_the_top_at_300_°C_per_s": "3.5e+12", "log10_rate_constant_per_s": {"rev-vdW-DF2": [2.0, 3.8, 5.1], "r²SCAN+rVV10": [1.5, 3.4, 4.8], "optB88-vdW": [1.9, 3.7, 5.1], "RPBE": [3.4, 5.0, 6.1], "range": [1.9, 1.6, 1.3], "range_without_RPBE": [0.5, 0.4, 0.3]}}, "backward": {"rev-vdW-DF2_zero_point_change_to_the_top_eV": 0.0, "rev-vdW-DF2_prefactor_over_the_top_at_300_°C_per_s": "1.9e+12", "log10_rate_constant_per_s": {"rev-vdW-DF2": [5.8, 6.9, 7.7], "r²SCAN+rVV10": [5.2, 6.4, 7.3], "optB88-vdW": [5.9, 7.0, 7.8], "RPBE": [5.8, 6.9, 7.7], "range": [0.7, 0.6, 0.5], "range_without_RPBE": [0.7, 0.6, 0.5]}}}, "in_rev-vdW-DF2": {"apart": {"TiCl*": "Ti to 4 Al and 1 Ti; Cl to 1 Al; Ti to a spectator's Al (×2); Ti to a spectator's C", "Ti*": "Ti to 5 Al; Ti to a spectator's C (×2); Ti to a spectator's Al (×2)", "Cl*": "Cl to 2 Al"}, "along_the_path": {"before": {"eV_against_the_top_on_the_structures_mesh": -0.68, "parting_Ti1–Cl2_Å": 2.38, "bonded": "Ti to 5 Al; Cl to 1 Al; Ti to a spectator's Al; Ti to a spectator's C; Ti to a spectator's H"}, "top": {"eV_against_the_top_on_the_structures_mesh": 0.0, "parting_Ti1–Cl2_Å": 3.77, "bonded": "Ti to 5 Al; Cl to 1 Al; Ti to a spectator's Al; Ti to a spectator's C"}}, "at_the_top": {"bonds_to_the_slab_Å": {"Ti1–Al(s)": [2.61, 2.66, 2.75, 2.77, 2.92], "Cl2–Al(s)": [2.27]}, "bader_charge_e": 0.01, "bader_charges_e": {"Ti1": 0.84, "Cl2": -0.83}, "work_function_eV": {"the_layer_alone": 4.36, "with_it": 4.39}, "wavenumbers_cm-1": "25 73 184 203 240 263", "to_the_nearest_spectators_Å": ["Ti1–Al(l) 2.68", "Ti1–C(l) 2.19", "Cl2–H(l) 3.08", "Cl2–H(l) 3.19"], "structure_Å": "Ti1 0.00 0.00 1.06; Cl2 1.98 -2.97 2.28; Al(s) 0.29 -0.09 -1.53; Al(s) 1.57 -2.29 0.16; Al(s) -1.15 2.05 -0.18; Al(s) -1.06 -2.19 -0.22; Al(s) 1.47 2.02 -0.14; Al(l) -2.68 -0.06 1.14; C(l) -1.32 -0.10 2.80; H(l) 3.90 -0.80 3.32; H(l) -0.81 -4.23 3.18"}}, "doubts": ["Some of these results are doubtful; see the notes after them."], "notes_on_the_results": {"doubts": ["In rev-vdW-DF2 2 of 5 starts of Cl* didn't stay as they were. The lowest of those bonded to a spectator, or changed or pushed off one, 0.47 eV below the given state, which may be short-lived."]}, "run_times": ["a search for a fragment's layers with the learned potential PET-MAD (194 atoms): 8,854 s on 16 vCPUs (AMD EPYC).", "anneals by molecular dynamics, and relaxations with a learned potential, and not DFT (124 atoms): 138 s on one shared H100.", "relaxations with a learned potential, and not DFT (124 atoms): 2 s on one shared H100.", "rev-vdW-DF2 relaxation of a slab in our DFT code, 5 runs (124 atoms): 202 to 288 s each on 16 vCPUs (AMD EPYC).", "rev-vdW-DF2 single point on a slab in our DFT code, with a search for lower electronic states, 4 runs (124 to 126 atoms): 39 to 263 s each on 16 vCPUs (AMD EPYC, Intel Xeon).", "a search for a fragment's poses with the learned potential PET-MAD (86 atoms): 136 s on 16 vCPUs (AMD EPYC).", "a search for a step's saddles with the learned potential PET-MAD, 2 runs (86 to 126 atoms): 820 to 2,038 s each on 16 vCPUs (AMD EPYC).", "a search for a fragment's poses among spectators with the learned potential PET-MAD (126 atoms): 974 s on 16 vCPUs (Intel Xeon).", "rev-vdW-DF2 search for a saddle and its ends in our DFT code, with the learned potential PET-MAD choosing the steps (126 atoms): 4,702 s on 16 vCPUs (Intel Xeon).", "r²SCAN+rVV10 single point on a slab in our DFT code, with a search for lower electronic states, 2 runs (124 to 126 atoms): 127 to 272 s each on 16 vCPUs (AMD EPYC, Intel Xeon).", "optB88-vdW single point on a slab in our DFT code, with a search for lower electronic states, 2 runs (124 to 126 atoms): 47 to 63 s each on 16 vCPUs (AMD EPYC).", "RPBE single point on a slab in our DFT code, with a search for lower electronic states, 2 runs (124 to 126 atoms): 37 to 47 s each on 16 vCPUs (AMD EPYC, Intel Xeon).", "rev-vdW-DF2 force constants of an adsorbate by finite differences in our DFT code (126 atoms): 342 s on 16 vCPUs (Intel Xeon)."]}